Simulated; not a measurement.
{"formula": "K2SrHgCl6", "space_group": "R3", "property": "orbital make-up of the electronic states", "method": {"name": "r²SCAN+rVV10, with Löwdin's projections of the states", "program": "our DFT code", "known_error": "In our tests on 61 crystals, our DFT code and VASP agreed within 0.05 eV on a centre and 1 point on a share nine times in ten, but another choice of orbitals often changes a share by 10 to 60% of itself, and typically moves a centre by 0.1 eV, or by 0.3 for an early metal's d and 0.7 for a metal's p."}, "notes": ["Our DFT code projects the states on free atoms' orbitals, made orthogonal by Löwdin's method, and our own script averages over energy, so counts and shares are approximate.", "A shell's centre is the mean energy of the middle 80% of its filled states, over all its element's atoms, and its marks are the means around their 10% and 90% points. Its count includes its share of the bonds, so a formally empty shell has one too.", "Energies are from the valence-band top, and states are counted down to −17 eV. A shell may have gaps between its marks, so its centre is a mean and needn't be a level. Weight in a distant band can pull a mark far out, and the centre too.", "The shares of the highest filled and the lowest empty state are means over any states that are degenerate with them. Those within 0.3 eV can differ, since a flatter band nearby can outweigh that state.", "The empty d shell of Sr is projected on for the shares, and not for the counts.", "The d shell of Sr is wide enough to take in part of the neighbours' states, so its weight in the filled states can be too high.", "These states are calculated without spin–orbit coupling, which would split Hg 5d.", "The remaining notes are on the crystal's structure and ground state.", "The gap of a halide in r²SCAN+rVV10 is typically 25 to 35% too narrow, by our tests."], "caution": "Some of these results are doubtful; see the notes after them.", "values": {"filled_shells": {"K 3p": {"electrons_per_atom": 6.0, "centre_eV": -11.31, "lower_mark_eV": -11.4, "upper_mark_eV": -11.2}, "Hg 5d": {"electrons_per_atom": 10.0, "centre_eV": -4.79, "lower_mark_eV": -5.1, "upper_mark_eV": -3.0}, "Cl 3p": {"electrons_per_atom": 5.7, "centre_eV": -1.11, "lower_mark_eV": -2.6, "upper_mark_eV": -0.4}}, "shares_within_0.3_eV_of_the_valence_band_top_percent": {"Cl 3p": 84, "Hg 5d": 12, "Sr 4d": 2, "the rest": 2}, "shares_within_0.3_eV_of_the_conduction_band_bottom_percent": {"Cl 3p": 27, "Sr 4d": 6, "the rest": 67}, "shares_of_the_highest_filled_state_percent": {"Cl 3p": 86, "Hg 5d": 12, "the rest": 1}, "shares_of_the_lowest_empty_state_percent": {"Cl 3p": 22, "the rest": 78}}, "structure": {"cell": {"a": 7.513, "c": 18.407}, "sites": [["K", "3a", 0, 0, 0], ["K", "3a", 0, 0, 0.4978], ["Sr", "3a", 0, 0, 0.7224], ["Hg", "3a", 0, 0, 0.2218], ["Cl", "9b", 0.0684, 0.3336, 0.2936], ["Cl", "9b", 0.0791, 0.7188, 0.7978]], "relaxed_in": "r²SCAN+rVV10", "starting_structure": "a calculated one from the Alexandria database"}, "ground_state": {"method": "r²SCAN+rVV10", "program": "our DFT code", "energy_above_hull_meV_per_atom": 64, "magnetic_order": "none"}, "notes_on_the_results": {"notes": ["The highest energy at which K 3p holds most of the states is −11.21 eV, and the next band begins 6.10 eV above that.", "The rest of the states lies in shells that aren't named, such as most elements' outer s, or in no orbital, as between the atoms. At the conduction-band bottom it is so large that the named shells are a poor description. Most metals' empty p shells aren't projected on, so their neighbours' counts and shares take in part of that weight."]}, "run_times": {"this_property": ["Our DFT code, r²SCAN+rVV10 single point with density of states, 2 runs (10 atoms, 4×4×4 k-mesh, 9×9×9 k-mesh for the density of states): 20 to 42 s each on 16 vCPUs.", "Of these, the runs added for the analysis of the shells (methods run: r²SCAN+rVV10) used 5.3 vCPU-minutes.", "Of these, the runs added for the analysis of the band edges (methods run: r²SCAN+rVV10) used 11 vCPU-minutes.", "A calculation may also rest on runs that weren't added for it."]}}